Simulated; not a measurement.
{"fragment": "cyclo[CCH2CH2CHCHCH2CH2CH]", "formula": "C8H11", "covered_by": "O*, 8 in the cell, or 5.0 a nm²", "face": "Ir(111)", "about": "Part of a network of reactions for the thermal atomic layer deposition of Ir on itself. The slab was cut from the crystal at rev-vdW-DF2's lattice (a = 3.859 Å), and is 11.1 Å thick, with its lowest 67% of atoms held. In rev-vdW-DF2's tests of this slab with Cl, CO and an adatom, a finer k-mesh than the energies' moved an energy of adsorption by up to 0.02 eV (1.0%), a wider cell (where the site was the same) by 0.05 eV (2.3%), and more held layers by 0.06 eV (2.9%), where the percentages are of those energies' mean size.", "method": "Plane-wave PAW DFT in our DFT code. rev-vdW-DF2 made the structures and vibrations, from starts that learned potentials proposed, and r²SCAN+rVV10, optB88-vdW and RPBE are single points on those structures. optB88-vdW is close kin to rev-vdW-DF2, so their agreement shows little. RPBE has no dispersion, so it binds large fragments too weakly, to the slab and to each other. A star marks what is adsorbed. Energies are electronic, with no zero-point energy unless they say so. PET-MAD ran with D3 dispersion. The slab is Ir150, with its lowest 100 atoms held, in a cell of 1.61 nm² by 27.5 Å, with a dipole correction. Its k-mesh is 2×2 shifted for structures and 3×3 shifted for energies, which are extrapolated from a Gaussian smearing of 0.2 eV. Each energy had a search for lower electronic states. rev-vdW-DF2's also tested for a magnet, and the other methods have spin only where it found one. In a bond or a structure the slab's atoms are marked (s) and the layer's (l), and z is from the slab's highest atom under the layer alone. Atoms count as bonded within 1.22 times the sum of their covalent radii plus 0.1 Å, and hollows of different stacking aren't told apart. Wavenumbers are with the slab held still, so by the reduced mass the stretch of a bond to one of its atoms is too low, by up to about half where that atom is much the lighter. The layer is held still too, so the stretch of a heavy atom's bond to one of its light atoms can be several times too low. The layer's copies are spectators, and whatever the equation names is added to them. Every structure has that same count, which stay whole on the slab but are arranged anew, and its energy is taken against the layer alone, as its own search arranged it, which needn't be the lowest way. What is added can squeeze the spectators into the rest of a small cell, which can cost more than on a wide face at this coverage. Only a metal atom that is added, bare or in a complex, may bond to spectators, and not if one of its ligands is their like. Any other bond to one counts as another species, and so as another step. Whether such a layer would form, or last at a process's temperature, isn't tested here.", "the_layer_alone_in_rev-vdW-DF2": {"copies_by_their_bonds": {"O to 3 Ir": 8}}, "known_errors": ["Against 9 binding energies of H, O and small molecules on Ru, Rh and Ir, derived from measurements, the mean absolute error was 0.33 eV (29% of the mean size) in rev-vdW-DF2, 0.49 (43%) in r²SCAN+rVV10, 0.33 (29%) in optB88-vdW and 0.29 (25%) in RPBE. In rev-vdW-DF2, all of them were too strong. RPBE's error is mostly that of NH₃ and two alkanes, which it binds too weakly or not at all. In rev-vdW-DF2, 7 differences between them of over 0.2 eV (0.61 on average) were 25% off, and 100% had the right sign. So rev-vdW-DF2 missed our pass mark (0.2 eV and 25%, with differences under 50% off and 85% right in sign). Trends between faces are barely tested. No measured case had a halogen, a precursor or a large ligand, or was on Mo or a compound.", "That check is of clean faces. Among spectators only two values were checked, water's binding among O on Ru and CO's barrier to burning among O on Rh (with 0.44 of a layer, against the measured 0.5), and the mean absolute error was 0.18 eV (20% of the mean size) in rev-vdW-DF2, 0.33 (37%) in r²SCAN+rVV10, 0.18 (21%) in optB88-vdW and 0.27 (30%) in RPBE. These are too few for a pass.", "A lower arrangement may exist. A fragment that is no step's reactant has seldom had such a start.", "Of 161 random states and tops on covered faces, a search twice as long from another seed found one lower by over 0.1 eV for 29 (18%), by 1.12 eV at most, and only a higher one for 25. It found one for 1 of the 2 that had none.", "In 14 random cases with no spin in the narrower cells, VASP's r²SCAN+rVV10 gave the saddles' heights over their two ends within 0.008 eV of this program's on average (1.0% of their mean size), and 0.04 eV at worst."], "search": "The learned potential PET-MAD relaxed 73 starts, and then 32 changes to the lowest. Some were set aside, as it bonded to a spectator (10 starts); it broke up (5 starts). Another learned potential relaxed the lowest again. DFT relaxed 4 of the proposed structures.", "reaction": "8 CH4(g) → cyclo[CCH2CH2CHCHCH2CH2CH]* + 10.5 H2(g)", "its_energy_eV": {"covered": {"rev-vdW-DF2": 6.41, "r²SCAN+rVV10": 6.98, "optB88-vdW": 6.49, "RPBE": 9.8, "range": "3.39 eV, 46% of their mean size (0.57 eV without RPBE)", "signs": "agree"}, "clean": {"rev-vdW-DF2": 6.19, "r²SCAN+rVV10": 6.83, "optB88-vdW": 6.29, "RPBE": 9.37}}, "rise_from_the_clean_face_eV": {"rev-vdW-DF2": 0.23, "r²SCAN+rVV10": 0.15, "optB88-vdW": 0.2, "RPBE": 0.43, "range": "0.28 eV, 111% of their mean size (0.08 eV without RPBE)", "signs": "agree"}, "in_rev-vdW-DF2": {"bonded": "C to 2 Ir; C to 1 Ir (×3)", "bonded_on_the_clean_face": "C to 2 Ir; C to 1 Ir (×3)", "bonds_to_the_slab_Å": {"C1–Ir(s)": [2.09, 2.12], "C2–Ir(s)": [2.12], "C10–Ir(s)": [2.16], "C12–Ir(s)": [2.17]}, "own_bonds_Å": {"C1–C2": 1.49, "C2–C4": 1.52, "C4–C7": 1.53, "C7–C10": 1.52, "C10–C12": 1.51, "C12–C14": 1.55, "C1–C17": 1.51, "C14–C17": 1.56}, "bader_charge_e": -0.09, "bader_charges_e": {"C1": -0.18, "C2": -0.1, "C4": 0.04, "C7": 0.04, "C10": -0.09, "C12": -0.1, "C14": 0.04, "C17": 0.05}, "work_function_eV": {"the_layer_alone": 6.11, "with_it": 5.2}, "wavenumbers_cm-1": "115 144 148 175 201 238 280 312 361 392 451 507 531 582 657 679 752 788 796 815 865 945 950 967 976 999 1015 1052 1074 1128 1152 1164 1187 1209 1214 1218 1245 1254 1279 1294 1332 1348 1409 1415 1422 1438 2480 2881 2886 2898 2929 2932 2941 2952 2971 2988 3004", "to_the_nearest_spectators_Å": ["H18–O(l) 2.54", "H3–O(l) 2.58", "H11–O(l) 2.75"], "structure_Å": "C1 0.00 0.00 1.66; C2 0.22 1.45 1.94; H3 1.29 1.59 2.16; C4 -0.53 2.17 3.05; H5 -0.29 1.61 3.98; H6 -0.05 3.15 3.18; C7 -2.04 2.36 2.94; H8 -2.47 2.26 3.96; H9 -2.27 3.40 2.65; C10 -2.84 1.44 2.03; H11 -3.90 1.61 2.25; C12 -2.56 -0.04 1.99; H13 -3.57 -0.55 1.89; C14 -1.81 -0.77 3.13; H15 -1.98 -0.22 4.08; H16 -2.24 -1.77 3.25; C17 -0.29 -0.91 2.83; H18 -0.05 -1.96 2.59; H19 0.33 -0.62 3.70; Ir(s) -1.44 -0.36 0.15; Ir(s) 1.23 -0.40 0.02; Ir(s) -0.03 1.99 -0.10; Ir(s) -2.78 1.94 -0.07; O(l) -1.37 -3.66 1.24; O(l) 2.70 3.54 1.23; O(l) -5.52 3.58 1.23"}, "notes": ["Some of the clean face's values are from a cell of another width."], "run_times": ["a search for a fragment's layers with the learned potential PET-MAD (179 atoms): 2,130 s on 16 vCPUs (AMD EPYC).", "anneals by molecular dynamics, and relaxations with a learned potential, and not DFT (158 atoms): 141 s on one shared H100.", "relaxations with a learned potential, and not DFT, 2 runs (158 to 177 atoms): 1 to 2 s each on one shared H100.", "rev-vdW-DF2 relaxation of a slab in our DFT code, 8 runs (158 to 177 atoms): 162 to 484 s each on 16 vCPUs (AMD EPYC, Intel Xeon).", "a run of our DFT code that needed more memory, 2 runs (158 to 177 atoms): 214 to 490 s each on 16 vCPUs (AMD EPYC, Intel Xeon).", "rev-vdW-DF2 single point on a slab in our DFT code, with a search for lower electronic states, 2 runs (158 to 177 atoms): 683 to 1,255 s each on 32 vCPUs (AMD EPYC, Intel Xeon).", "a search for a fragment's poses with the learned potential PET-MAD (169 atoms): 1,237 s on 16 vCPUs (Intel Xeon).", "a search for a fragment's poses among spectators with the learned potential PET-MAD (177 atoms): 706 s on 16 vCPUs (AMD EPYC).", "r²SCAN+rVV10 single point on a slab in our DFT code, with a search for lower electronic states, 2 runs (158 to 177 atoms): 935 to 967 s each on 16 vCPUs (AMD EPYC).", "optB88-vdW single point on a slab in our DFT code, with a search for lower electronic states, 2 runs (158 to 177 atoms): 348 to 486 s each on 16 vCPUs (Intel Xeon).", "RPBE single point on a slab in our DFT code, with a search for lower electronic states, 2 runs (158 to 177 atoms): 176 to 193 s each on 16 vCPUs (AMD EPYC, Intel Xeon).", "rev-vdW-DF2 single point on a slab in our DFT code, with a search for lower electronic states (158 atoms): 78 s on 16 vCPUs (AMD EPYC).", "rev-vdW-DF2 force constants of an adsorbate by finite differences in our DFT code, 4 runs (177 atoms): 1,411 to 3,555 s each on 16 vCPUs (AMD EPYC, Intel Xeon)."]}